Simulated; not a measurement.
{"formula": "Ta6NbAl", "space_group": "Pm-3", "property": "plasma frequency and Fermi velocity", "method": {"name": "r²SCAN", "program": "The DFT code and BoltzTraP2 26.3.1", "known_error": "In our tests on 28 metals, its plasma frequencies missed the measured ones by 13% in the median and were mostly too high, most of all in the magnets Fe and FeSn, at 1.7 and 2.6 times the measured."}, "notes": ["BoltzTraP2 interpolated the bands from 589 irreducible k-points. The sums over the Fermi surface are at 300 K, without spin–orbit coupling. The plasma frequency is Drude's, unscreened. All electrons are taken to have one mean free path λ, which isn't calculated. Correlations that make electrons heavier are left out."], "structure": {"cell": {"a": 5.226}, "sites": [["Ta", "6f", 0.2487, 0, 0.5], ["Nb", "1a", 0, 0, 0], ["Al", "1b", 0.5, 0.5, 0.5]], "relaxed_in": "r²SCAN", "starting_structure": "a calculated one from the Alexandria database"}, "values": {"plasma_frequency_eV": 3.02, "rms_fermi_velocity_1e5_m_per_s": 2.9, "resistivity_times_mean_free_path_1e-16_ohm_m2": 16.9}, "ground_state": {"method": "r²SCAN", "program": "dft", "energy_above_hull_meV_per_atom": 52, "magnetic_order": "none"}, "notes_on_the_results": {"notes": ["On their own k-mesh, these sums have 0.74 states per eV and atom at the Fermi level.", "The remaining notes are on the crystal's structure and ground state.", "Another structure of this formula, one from our own calculations in space group I2_12_12_1, lies 50 meV per atom below the crystal."]}, "run_times": {"this_property": ["r²SCAN single point with band energies, 2 runs (8 atoms, 432 k-points): 11 s (bands at 38 k-points) and 14 s (bands at 90 k-points) on 4 vCPUs (Intel Xeon).", "r²SCAN single point with band energies, 5 runs (8 atoms, 432 k-points): from 7 s (bands at 589 k-points) to 11 s (bands at 320 k-points) on 16 vCPUs (AMD EPYC), summing to 45 s.", "BoltzTraP2, band interpolation and Boltzmann transport, 4 runs (8 atoms, 8 bands): from 4 s (90 irreducible k-points) to 9 s (589 irreducible k-points) on 4 vCPUs (AMD EPYC), summing to 23 s.", "Together these used 15 vCPU-minutes."]}}